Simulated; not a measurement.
{"formula": "Ba2TiVO6", "space_group": "I4/mmm", "property": "surface energy and band edges", "of": {"face": "(1 1 4)", "termination": "half a plane of Ba2O2, with O at 0.80 Å beneath it as cut"}, "method": {"name": "r²SCAN+U (U = 1.4 eV on Ti and 1 eV on V) on a slab", "program": "dft"}, "notes": ["The cut leaves half of one plane on each side, and a face that ends in a whole plane can have very different values.", "The cut breaks 27.9 Ba–O (2.81 to 2.84 Å), 5.6 Ti–O (1.97 to 2.07 Å) and 2.8 V–O (1.86 Å) bonds per nm², for the two new faces together.", "In the slab's middle, the orbitals that have a U started from the crystal's own filling. Near its faces they went on from a thinner slab's, which had started from that too. The free atoms were slightly shaken. The outer ions' other fillings weren't searched, and one may lie lower.", "The slab is bare and stoichiometric. A learned potential (PET-OMat) chose its cut and starting positions, from which r²SCAN+U relaxed it, with its middle held.", "The remaining notes are on the crystal's structure and ground state.", "r²SCAN+U can choose the wrong magnetic order, or give one to a crystal that really has none.", "A U can give moments to a compound with one d electron that really has none, as it does the metal SrVO₃, and VO₂, whose ions really pair."], "caution": "Some of these results are doubtful; see the notes after them.", "structure": {"cell": {"a": 5.67, "c": 7.851}, "sites": [["Ba", "4d", 0, 0.5, 0.25], ["Ti", "2a", 0, 0, 0], ["V", "2b", 0, 0, 0.5], ["O", "4e", 0, 0, 0.263], ["O", "8h", 0.2454, 0.2454, 0]], "relaxed_in": "r²SCAN+U (U = 1.4 eV on Ti and 1 eV on V)", "starting_structure": "a calculated one from the Alexandria database", "slab": {"atoms": 100, "thickness_A": 17.6, "surface_cell": {"a": 8.02, "b": 9.79, "gamma": 114.2}}}, "values": {"surface_energy_J_per_m2": null, "ionisation_energy_eV": null, "electron_affinity_eV": null}, "ground_state": {"method": "r²SCAN+U", "program": "dft", "energy_above_hull_meV_per_atom": 46, "magnetic_order": "antiferromagnetic"}, "notes_on_the_results": {"notes": ["The slab, or the cell that it's set against, may not have kept the crystal's state of spins and orbitals. So its figures are unreliable, and none is given as a value.", "The remaining notes are on the crystal's structure and ground state.", "The lowest calculated mixture of competing phases rests on the fitted energy of V, with which that metal's compounds are usually off by 0.1 eV for each of its atoms, and seldom by over 0.3. Alloys and other metal-rich compounds of V are left out in r²SCAN+U, and one of them might lower the mixture."], "on_the_method": {"known_error": "None applies, since it gives no value."}}, "run_times": {"this_property": ["The learned potential PET-OMat, first guess at the structure, which DFT may not use (20 atoms): 9 s on 4 vCPUs (AMD EPYC).", "The learned potential PET-OMat, screening and relaxations of candidate slabs, 4 runs: from 32 s (at most 96 atoms, 1 face) to 6.5 min (at most 200 atoms, 5 faces) on 16 vCPUs, summing to 11 min.", "r²SCAN+U relaxation in a fixed cell, 11 runs (spin-polarised): from 1.8 min (20 atoms, 5×5×5 k-mesh, 7 steps) to 23 min (100 atoms, 9 k-points, cell with vacuum, 14 steps) on 16 vCPUs, summing to 82 min.", "r²SCAN+U single point, 13 runs (spin-polarised): from 8 s (20 atoms, 5×5×5 k-mesh) to 8.2 min (60 atoms, 60 k-points, cell with vacuum) on 16 vCPUs (Intel Xeon), summing to 39 min.", "r²SCAN+U single point with band energies, 3 runs (spin-polarised, cell with vacuum): from 3.5 min (60 atoms, 25 k-points, bands at 38 k-points) to 11 min (100 atoms, 12 k-points, bands at 17 k-points) on 16 vCPUs (Intel Xeon), summing to 23 min.", "r²SCAN+U single point with band energies, 2 runs (20 atoms, bands at 1 k-point, spin-polarised): 27 s (32 k-points) and 40 s (72 k-points) on 4 vCPUs (Intel Xeon).", "HSE06 single point with band energies (20 atoms, 32 k-points, bands at 2 k-points, spin-polarised): 46 s on 16 vCPUs (AMD EPYC).", "HSE06 single point (40 atoms, 9 k-points, spin-polarised, cell with vacuum): 55 min on 16 vCPUs (Intel Xeon).", "Together these used 56 vCPU-hours.", "These runs were for 4 cuts of its faces together."]}}